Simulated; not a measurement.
{"material": "amorphous Si₅₉Mg₃₆Al₅ oxide", "family": "silicate glasses and oxynitrides", "design": {"base": "Si", "second": "Mg", "second_percent": 36, "third": "Al", "third_percent": 5, "fourth": null, "fourth_percent": 0, "nitrogen": 0}, "nominal_atomic_percent": {"Al": 1.91, "Mg": 13.77, "O": 61.76, "Si": 22.56}, "method": "The learned potential PET-MAD-S 1.6 cooled 6 melts of about 102 atoms (starting temperature 3800 to 4400 K) at 83 to 96 K/ps, with its pressure corrected to DFT's, to 45% of their starting temperature, and then to 300 K in a few ps. r²SCAN+rVV10 then relaxed each glass's atoms and volume at 0 K. Springs kept the hot anions from pairing. So fast a quench leaves more disorder than a real glass has, and the composition may really crystallise or unmix. VASP then calculated the cells in r²SCAN+rVV10 at one k-point, without spin. A cell counts as relaxed if no force is over 0.15 eV/Å. A learned potential proposes how the ions follow a strain or a field, and directions in which it slides are pinned. That can leave one cell's modulus a fifth too high. The moduli are Voigt's averages, an upper bound. Neighbours are counted within 1.32 times the cation's usual distance to its three nearest anions, and their means are over the cations. The mean bond length averages each kind of bond's median. The formation energy is from the elements' crystals and molecules, whose runs had their own cutoff and k-meshes, with no correction. The electrons' responses are plain r²SCAN's. The spectrum is of independent electrons on a finer mesh, with the empty bands raised by HSE06's shift. Tauc's line is fitted where α is 30,000 to 200,000 per cm, and no gap is given where it ends well below the cells' lowest transitions. The index is at 633 nm, from ε∞ in a finite field, with that spectrum's dispersion.", "check_against_measurements": {"summary": "Against measurements on dense films and bulk glasses of oxides and oxynitrides, this method's mean error, and its root-mean-square error in a change, were: density 1% low and 5% (45 cases); Young's modulus 18% low and 21% (29 cases); index 1% high and 3% (34 cases); dielectric constant κ 3% low and 37% (76 cases); Tauc gap 13% low and 23% (31 cases, and 1 with no value). Over amorphous materials of all sorts, they were 1% high and 2% for 50 bond lengths, and 1% high and 13% for 53 coordination numbers. No formation energy or thermal conductivity was compared.", "properties": {"density": {"bar": "met", "least_change_taken_as_resolved": "12%"}, "Young's modulus": {"bar": "missed, with an error in a change of 21% (23% among films), against a bar of 11% and 64% for predicting no change", "least_change_taken_as_resolved": "26%"}, "refractive index": {"bar": "missed, with an error in a change of 4.1% among films, against a bar of 3.5% and 19% for predicting no change", "least_change_taken_as_resolved": "7%"}, "dielectric constant κ": {"bar": "missed, with an error in a change of 37% (45% among films), against a bar of 15% and 90% for predicting no change", "least_change_taken_as_resolved": "57%"}, "Tauc gap": {"bar": "missed, with an error in a change of 23%, against a bar of 9% and 39% for predicting no change", "least_change_taken_as_resolved": "26%"}, "mean bond length": {"bar": "missed, with an error in a change of 2.7% among films, against a bar of 2% and 22% for predicting no change", "least_change_taken_as_resolved": "4%"}, "mean coordination number": {"bar": "missed, with an error in a change of 13% (15% among films), against a bar of 10% and 69% for predicting no change", "least_change_taken_as_resolved": "17%"}}}, "density_g_per_cm3": {"mean": 2.627, "standard_error": 0.018, "cells": 6}, "youngs_modulus_gpa": {"mean": 86.851, "standard_error": 2.672, "cells": 6}, "refractive_index": {"mean": 1.563, "standard_error": 0.005, "cells": 4}, "static_dielectric_constant": {"mean": 6.195, "standard_error": 0.064, "cells": 4}, "tauc_gap_ev": {"mean": 6.022, "standard_error": 0.16, "cells": 4}, "mean_coordination": {"mean": 4.312, "standard_error": 0.035, "cells": 6}, "mean_bond_length_angstrom": {"mean": 1.8, "standard_error": 0.004, "cells": 6}, "formation_energy_ev_per_atom": {"mean": -2.973, "standard_error": 0.006, "cells": 6}, "reuss_lower_bound_on_youngs_modulus_gpa": 80.324, "neighbours": {"Al": {"O": {"number": 4.5, "median_distance_angstrom": 1.797}}, "Mg": {"O": {"number": 4.774, "median_distance_angstrom": 2.037}}, "O": {"Al": {"number": 0.143, "median_distance_angstrom": 1.797}, "Mg": {"number": 1.061, "median_distance_angstrom": 2.037}, "Si": {"number": 1.466, "median_distance_angstrom": 1.629}}, "Si": {"O": {"number": 4.014, "median_distance_angstrom": 1.629}}}, "spectrum": {"note": "Near and below the gap it includes the defect states that so fast a quench leaves.", "photon_energy_ev": [5.0, 5.5, 6.0, 6.5, 7.0, 7.5, 8.0, 8.5, 9.0], "epsilon_2": [0.0, 0.006, 0.024, 0.081, 0.154, 0.261, 0.416, 0.623, 0.816]}, "notes_on_the_results": {"remarks": ["HSE06's highest filled and lowest empty levels at Γ, which may be a defect's, lie 5.45, 5.47, 5.49, 5.48 eV apart in the cells. It puts the six levels on each side of the gap 1.15 eV further apart, on average, than r²SCAN does.", "Tauc's line is fitted to the cells' mean r²SCAN spectrum of independent electrons, raised by that much, where α is 30,000 to 200,000 cm⁻¹. α first reaches 10,000 cm⁻¹ at 6.35 eV and 100,000 cm⁻¹ at 8.10 eV.", "The cells' own indices are 1.568, 1.553, 1.555, 1.574, and those cells' mean density is 2.647 g/cm³."]}, "run_times": ["melt and quench on the learned potential PET-MAD-S 1.6 (with VASP's single points, to correct its pressure), 6 runs (102 atoms): 3,084 to 12,856 s each on 4 vCPUs (AMD EPYC, Intel Xeon).", "r²SCAN+rVV10 relaxation in VASP, 6 runs (102 atoms): 203 to 464 s each on 16 vCPUs (AMD EPYC, Intel Xeon).", "r²SCAN response to a field in VASP, 4 runs (102 atoms): 488 to 1,362 s each on 16 vCPUs (AMD EPYC, Intel Xeon).", "r²SCAN+rVV10 force constants in VASP, 4 runs (102 atoms): 345 to 581 s each on 16 vCPUs (AMD EPYC, Intel Xeon).", "r²SCAN+rVV10 elastic constants in VASP, 6 runs (102 atoms): 532 to 1,648 s each on 16 vCPUs (AMD EPYC, Intel Xeon).", "HSE06 levels in VASP, 4 runs (102 atoms): 80 to 133 s each on 16 vCPUs (AMD EPYC, Intel Xeon).", "r²SCAN optical spectrum in VASP, 4 runs (102 atoms): 314 to 429 s each on 16 vCPUs (Intel Xeon)."]}